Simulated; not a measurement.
{"formula": "Mg2TiO4", "space_group": "Fd-3m", "property": "point defect", "of": {"defect": "interstitial H"}, "method": {"name": "DD-RSH-CAM supercell at one k-point, with the atoms held where r²SCAN left them after a search in PBEsol, and corrected for its size", "program": "Our DFT code for the hybrid's energies, with VASP 6.6.1 for the search and the defect's orbitals, our DFT code for the band gap and the permittivities, and pydefect 0.10.1 for the correction", "known_error": "Hydrogen's levels were 0.13 eV from measured ones on average in eight semiconductors, though in wide gaps it came out deep where a shallow state is also seen. Those checks against measurement, and any on this hybrid's levels in the notes, took its energies from VASP, and weren't repeated with our DFT code's, which are used here."}, "notes": ["Charges from +1 to −1 were calculated, in a supercell of 84 atoms whose images lie 10.3 Å apart. There, at one mean-value k-point, away from Γ, VASP relaxed ten defect structures with PBEsol, and then, with r²SCAN, the best at each charge that the defect held. A relaxation stops, often at its first step in the second functional, once it is predicted to gain under 4 meV more in the first or 8 meV in the second, and that gain is counted. One that runs out of steps may have up to 50 meV left. The size correction (after Kumagai and Oba) uses a static permittivity of 9.6.", "Only its likeliest places were calculated, so a lower one may have been missed. Only the nearest neighbours are listed, so longer bonds may be left out.", "The remaining notes are on the crystal's structure and ground state.", "In a wide-gap oxide of Ti, V, Nb, Ta, Mo or W, the gap in r²SCAN is typically 0 to 15% below the measured edge of absorption, by our tests."], "caution": "Some of these results are doubtful; see the notes after them.", "values": {"host_band_gap_eV": 8.3, "stable_charges": [1, 0, -1], "transition_levels": [{"charges": "+1/0", "above_valence_band_eV": 5.28, "below_conduction_band_eV": 3.02}, {"charges": "0/-1", "above_valence_band_eV": 5.93, "below_conduction_band_eV": 2.37}]}, "structure": {"origin_choice": 2, "cell": {"a": 8.378}, "sites": [["Mg", "16c", 0, 0, 0], ["Ti", "8b", 0.375, 0.375, 0.375], ["O", "32e", 0.2482, 0.2482, 0.2482]], "relaxed_in": "r²SCAN", "starting_structure": "a calculated one from the Open Quantum Materials Database"}, "ground_state": {"method": "r²SCAN", "program": "our DFT code", "energy_above_hull_meV_per_atom": 0, "magnetic_order": "none"}, "notes_on_the_results": {"notes": ["VASP then ran DD-RSH-CAM on three of the defect's structures and on the perfect cell, with the atoms held. Those are the states that were stable in r²SCAN or might become so, and the hybrid hasn't tested any other charge. The valence-band top is the perfect cell's highest level, moved by r²SCAN's step from its k-point to the true top, and the gap of 8.3 eV is DD-RSH-CAM's by our DFT code. DD-RSH-CAM's share of exact exchange falls from 100% at short range to 28% at long range, which is the inverse of the crystal's electronic permittivity, and is half way between at 0.3 Å. Where a band edge is made of d levels whose shell isn't full, DD-RSH-CAM's gap can be far too wide: by 1 to 3 eV in the monoxides from MnO to NiO (Liu et al., 2020, J. Phys.: Condens. Matter 32, 015502). In our tests it is 0.7 eV too wide in TiO₂, whose shell is empty, and in LiCoO₂, whose cobalt has no moment, it is 6.5 eV where HSE06 gives 4.2. Our DFT code then ran each of VASP's DD-RSH-CAM supercells again, with its own PAW files, starting from VASP's spins, and sought no other spin. The hybrid's energies and forces, the potentials for its size corrections and the perfect cell's levels are all our DFT code's. VASP's runs give only the shapes and heights of the defect's orbitals, which decide whether a state counts, and the atoms' shares of the spin.", "As the Fermi level rises through the gap, the defect's charge goes from +1 to 0, then −1. (+1/0) lies 5.28 eV above the valence-band top and 3.02 eV below the conduction-band bottom. (0/−1) lies 5.93 eV above the valence-band top and 2.37 eV below the conduction-band bottom.", "Counting from the valence-band top, the study from r²SCAN's energies, in HSE06's gap of 6.3 eV, has (+1/−1) at 4.30 eV. That puts (+1/−1) 2.00 eV below HSE06's conduction-band bottom.", "At a charge of +1, it has 1 O at 1.05 Å. At a charge of 0, with one unpaired electron and 94% of the atoms' spin on one Ti, it has 1 O at 1.01 Å. At a charge of −1, it has 2 Ti at 1.70 Å.", "At a charge of 0, DD-RSH-CAM leaves a force of 0.8 eV/Å, net of any in the perfect cell, on an atom, so that state might gain up to some tenths of an eV by relaxing."]}, "run_times": {"this_property": ["Our DFT code, r²SCAN DFPT permittivity and Born charges with their ground state (14 atoms, 4×4×4 k-mesh, further k-points of its own for the field's response): 15 s on 4 vCPUs (AMD EPYC).", "Our DFT code, RPA@r²SCAN dielectric matrix at one q-point with its ground state (14 atoms, 4 k-points, 1,320 empty bands, 150 eV screening cutoff): 11 s on 16 vCPUs (Intel Xeon).", "Our DFT code, DD-RSH-CAM single point (14 atoms, 4×4×4 k-mesh): 28 s on 16 vCPUs (Intel Xeon).", "Our DFT code, DD-RSH-CAM's screened stand-in single point with band energies (14 atoms, 4×4×4 k-mesh, bands at 1 k-point): 24 s on 16 vCPUs (Intel Xeon).", "Our DFT code, r²SCAN single point (14 atoms, 4×4×4 k-mesh): 5 s on 4 vCPUs (AMD EPYC).", "Our DFT code, HSE06 single point with band energies (14 atoms, 4×4×4 k-mesh, bands at 1 k-point): 31 s on 16 vCPUs (AMD EPYC).", "Our DFT code, r²SCAN single point with band energies (14 atoms, 5×5×5 k-mesh, bands at 4 k-points): 9 s on 4 vCPUs (AMD EPYC).", "Our DFT code, r²SCAN DFPT Γ-point phonons, permittivity and Born charges with their ground state (14 atoms, 4×4×4 k-mesh, further k-points of its own for the field's response): 22 s on 16 vCPUs (AMD EPYC).", "pydefect, finite-size charge corrections, 14 runs: 2 to 3 s each on 4 vCPUs (AMD EPYC), summing to 38 s.", "Our DFT code, DD-RSH-CAM single point of a supercell, 4 runs (1 k-point): from 2.4 min (85 atoms) to 34 min (85 atoms, spin-polarised) on 4 vCPUs (Intel Xeon), summing to 53 min.", "Its runs, timed or not, include those on the perfect crystal, and the semilocal search for the defect's structures."]}}